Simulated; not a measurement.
{"formula": "LaSc8", "space_group": "I4/mmm", "property": "Bader charges", "method": {"name": "r²SCAN, with Bader's analysis of the density", "program": "our DFT code", "known_error": "In our tests on over 100 crystals, our DFT code's and VASP's mean charges of an element differed by 0.01 e in the median, and by about 0.3 e at most, in perchlorates, where our DFT code's match a calculation with all the electrons."}, "notes": ["Sites are numbered by element in the order of the structure's list, and are given only where an element's atoms differ by 0.05 e or more.", "A range is over the atoms of one site, which the magnetic order or its distortion makes unlike.", "A Bader charge is not an oxidation state: in a salt it's usually smaller, and in an alloy it also counts how the atoms share the space.", "Our own script averages the atoms' charges, and gives any maximum of the density on a bond between two like atoms of a non-metal or metalloid to those atoms.", "Electrons between the atoms, as in an electride, count as an atom's unless the density has a maximum there.", "The remaining notes are on the crystal's structure and ground state.", "r²SCAN can give a metal moments that are too large, or that the real one lacks, and can choose the wrong order."], "caution": "The crystal's structure or ground state is in some doubt; see the notes after the results.", "structure": {"cell": {"a": 10.536, "c": 4.272}, "sites": [["La", "2a", 0, 0, 0], ["Sc", "8h", 0.3251, 0.3251, 0], ["Sc", "8i", 0.3359, 0, 0]], "relaxed_in": "r²SCAN", "starting_structure": "a calculated one from the Alexandria database"}, "values": {"mean_charges_e": {"La": -0.09, "Sc": 0.03}, "charges_of_unlike_sites_e": {"Sc1": {"from": -0.45, "to": -0.21}, "Sc2": 0.38}, "mean_basin_volumes_Å3": {"La": 34.1, "Sc": 25.2}, "electrons_outside_the_atoms_per_formula_unit": 0.17}, "ground_state": {"method": "r²SCAN", "program": "our DFT code", "energy_above_hull_meV_per_atom": 99, "magnetic_order": "antiferromagnetic"}, "notes_on_the_results": {"notes": ["The density has maxima away from the nuclei, whose 0.17 electrons per formula unit belong to no atom.", "The remaining notes are on the crystal's structure and ground state.", "In its magnetic order, a distortion shifts atoms by up to 0.06 Å, which is averaged out in the structure that is given."]}, "run_times": {"this_property": ["Our DFT code, r²SCAN single point with Bader charges (36 atoms, 96 k-points, spin-polarised): 16 min on 16 vCPUs (AMD EPYC)."]}}